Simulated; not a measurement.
{"formula": "Tb4Zn5Ge6", "space_group": "Cmc2_1", "property": "orbital make-up of the electronic states", "method": {"name": "r²SCAN, with Löwdin's projections of the states", "program": "our DFT code", "known_error": "In our tests on 61 crystals, our DFT code and VASP agreed within 0.05 eV on a centre and 1 point on a share nine times in ten, but another choice of orbitals often changes a share by 10 to 60% of itself, and typically moves a centre by 0.1 eV, or by 0.3 for an early metal's d and 0.7 for a metal's p."}, "notes": ["Our DFT code projects the states on free atoms' orbitals, made orthogonal by Löwdin's method, and our own script averages over energy, so counts and shares are approximate.", "A shell's centre is the mean energy of the middle 80% of its filled states, over all its element's atoms, and its marks are the means around their 10% and 90% points. Its count includes its share of the bonds, so a formally empty shell has one too.", "In our tests against measurement (in arXiv:1505.05245 and arXiv:2007.11150), r²SCAN put the d states of Zn and Cd 1.6 to 3.2 eV too high.", "Energies are from the Fermi level, and states are counted down to −17 eV. A shell may have gaps between its marks, so its centre is a mean and needn't be a level. Weight in a distant band can pull a mark far out, and the centre too.", "Densities of states are of both spins, and are converged to about 5%, except beside narrow peaks and in dips. Those at the Fermi level are averaged over about 0.1 eV, so beside a steep edge they take in its tail.", "The rest of the states lies in shells that aren't named, such as most elements' outer s, or in no orbital, as between the atoms. Most metals' empty p shells aren't projected on, so their neighbours' counts and shares take in part of that weight.", "The d shell of Tb is wide enough to take in part of the neighbours' states, so its weight in the filled states and at the Fermi level can be too high.", "The remaining notes are on the crystal's structure and ground state.", "Tb is calculated as trivalent, with its 4f electrons held in the core, so their moment and levels are left out. Its PAW file is pslibrary's, regenerated with an added f projector that was set by agreement with VASP."], "values": {"filled_shells": {"Tb 5d": {"electrons_per_atom": 2.3, "centre_eV": -2.95, "lower_mark_eV": -8.3, "upper_mark_eV": -0.8}, "Zn 3d": {"electrons_per_atom": 9.9, "centre_eV": -8.08, "lower_mark_eV": -8.7, "upper_mark_eV": -7.6}, "Ge 4s": {"electrons_per_atom": 1.5, "centre_eV": -8.97, "lower_mark_eV": -10.9, "upper_mark_eV": -4.6}, "Ge 4p": {"electrons_per_atom": 3.4, "centre_eV": -2.95, "lower_mark_eV": -6.4, "upper_mark_eV": -1.0}}, "states_at_the_fermi_level_per_eV_per_atom": 0.23, "mean_states_per_eV_per_atom_in_ranges_from_the_fermi_level": {"−1.5 to 0 eV": 0.3, "−0.3 to 0 eV": 0.18, "0 to 0.3 eV": 0.32, "0 to 1.5 eV": 0.4}, "shares_at_the_fermi_level_percent": {"Tb 5d": 44, "Ge 4p": 34, "Ge 4s": 3, "Zn 3d": 1, "the rest": 17}, "states_at_the_fermi_level_per_eV_per_atom_of_its_element": {"Tb 5d": 0.38, "Zn 3d": 0.007, "Ge 4s": 0.019, "Ge 4p": 0.2}}, "structure": {"cell": {"a": 4.235, "b": 18.349, "c": 15.698}, "sites": [["Tb", "4a", 0, 0.0319, 0], ["Tb", "4a", 0, 0.0365, 0.2717], ["Tb", "4a", 0, 0.1741, 0.4541], ["Tb", "4a", 0, 0.1794, 0.8124], ["Zn", "4a", 0, 0.1472, 0.1385], ["Zn", "4a", 0, 0.2901, 0.1427], ["Zn", "4a", 0, 0.3457, 0.4941], ["Zn", "4a", 0, 0.4282, 0.2146], ["Zn", "4a", 0, 0.4302, 0.055], ["Ge", "4a", 0, 0.1175, 0.635], ["Ge", "4a", 0, 0.2132, 0.2752], ["Ge", "4a", 0, 0.2219, 1.0002], ["Ge", "4a", 0, 0.4305, 0.8987], ["Ge", "4a", 0, 0.4341, 0.3691], ["Ge", "4a", 0, 0.4398, 0.6336]], "relaxed_in": "r²SCAN", "starting_structure": "a calculated one from the Materials Project"}, "ground_state": {"method": "r²SCAN", "program": "our DFT code", "energy_above_hull_meV_per_atom": 97, "magnetic_order_without_4f_moments": "none"}, "notes_on_the_results": {"notes": ["Within 1.5 eV of the Fermi level the density of states, per eV and atom and averaged over about 0.1 eV, is highest (0.53) at the lower end of that range. Within 1.5 eV of the Fermi level it is lowest (0.14) at −0.25 eV.", "The remaining notes are on the crystal's structure and ground state.", "The crystal lies 97 meV per atom above another structure of this formula, one from Alexandria in space group Cmc2_1 too but with its atoms arranged differently."]}, "run_times": {"this_property": ["Our DFT code, r²SCAN single point with density of states (30 atoms, 243 k-points, 1,280-point k-mesh for the density of states): 11 min on 16 vCPUs (AMD EPYC)."]}}